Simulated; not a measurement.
{"formula": "Hf3Mn8Al", "space_group": "P3m1", "property": "altermagnetism and spin splitting", "method": {"name": "r²SCAN", "program": "dft", "known_error": "Its classing of a given order agreed with a second analysis for all 137 antiferromagnets in our tests, so it is as sure as the calculated order and structure."}, "notes": ["The values leave out spin–orbit coupling.", "The remaining notes are on the crystal's structure and ground state.", "r²SCAN can give a metal moments that are too large, or that the real one lacks, and can choose the wrong order.", "r²SCAN's large moments on Mn made several metals' volumes over 5% too large in our tests."], "caution": "The crystal's structure or ground state is in some doubt; see the notes after the results.", "structure": {"cell": {"a": 5.094, "c": 8.132}, "sites": [["Hf", "1a", 0, 0, 0], ["Hf", "1a", 0, 0, 0.3653], ["Hf", "1b", "1/3", "2/3", 0.5137], ["Mn", "1c", "2/3", "1/3", 0.4345], ["Mn", "1c", "2/3", "1/3", 0.9352], ["Mn", "3d", 0.495, 0.505, 0.1853], ["Mn", "3d", 0.8382, 0.1618, 0.6888], ["Al", "1b", "1/3", "2/3", 0.8774]], "relaxed_in": "r²SCAN", "starting_structure": "a calculated one, made by putting other elements into a structure from the Materials Project or the Crystallography Open Database and relaxing it with the learned potential PET-OMat"}, "values": {"is_altermagnet": false, "largest_spin_moment_within_a_sphere_μB": 3.08}, "ground_state": {"method": "r²SCAN", "program": "dft", "energy_above_hull_meV_per_atom": 35, "magnetic_order": "antiferromagnetic"}, "notes_on_the_results": {"notes": ["In the calculated order, spins are opposed in 2/3 of the Mn3–Mn3 pairs at 2.47 Å and in 2/3 of the Mn4–Mn4 pairs at 2.47 Å. An element's sites are numbered as they come in the structure. The real crystal's pattern can be another.", "It isn't an altermagnet, since a translation takes one spin's atoms to the other's, which makes the two spins' bands the same at every k-point. None of the orders that were searched is one.", "The remaining notes are on the crystal's structure and ground state.", "A non-collinear magnetic order, of which none was calculated, is likely to be lower.", "In its magnetic order, a distortion strains the crystal by up to 1.4% and shifts atoms by up to 0.06 Å, which is averaged out in the structure that is given."]}}